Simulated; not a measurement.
{"formula": "TlAg2SnCl8", "space_group": "P-1", "property": "Bader charges", "method": {"name": "r²SCAN+rVV10, with Bader's analysis of the density", "program": "our DFT code", "known_error": "In our tests on over 100 crystals, our DFT code's and VASP's mean charges of an element differed by 0.01 e in the median, and by about 0.3 e at most, in perchlorates, where our DFT code's match a calculation with all the electrons."}, "notes": ["Sites are numbered by element in the order of the structure's list, and are given only where an element's atoms differ by 0.05 e or more.", "A Bader charge is not an oxidation state: in a salt it's usually smaller, and in an alloy it also counts how the atoms share the space.", "Our own script averages the atoms' charges, and gives any maximum of the density on a bond between two like atoms of a non-metal or metalloid to those atoms.", "Electrons between the atoms, as in an electride, count as an atom's unless the density has a maximum there.", "The values leave out spin–orbit coupling."], "caution": "The crystal's structure or ground state is in some doubt; see the notes after the results.", "values": {"mean_charges_e": {"Tl": 0.97, "Ag": 0.67, "Sn": 2.11, "Cl": -0.55}, "charges_of_unlike_sites_e": {"Cl1": -0.58, "Cl2": -0.58, "Cl3": -0.56, "Cl4": -0.5}, "mean_basin_volumes_Å3": {"Tl": 25.9, "Ag": 20.2, "Sn": 12.7, "Cl": 28.8}}, "structure": {"cell": {"a": 6, "b": 6.25, "c": 8.299, "alpha": 93.66, "beta": 93.6, "gamma": 91.41}, "sites": [["Tl", "1a", 0, 0, 0], ["Ag", "2i", 0.4346, 0.4597, 0.7585], ["Sn", "1b", 0, 0, 0.5], ["Cl", "2i", 0.2038, 0.8076, 0.2897], ["Cl", "2i", 0.2534, 0.8623, 0.7119], ["Cl", "2i", 0.2482, 0.3163, 0.4864], ["Cl", "2i", 0.2979, 0.3314, 0.0271]], "relaxed_in": "r²SCAN+rVV10", "starting_structure": "a calculated one from the Alexandria database"}, "ground_state": {"method": "r²SCAN+rVV10", "program": "our DFT code", "energy_above_hull_meV_per_atom": 71, "magnetic_order": "none"}, "notes_on_the_results": {"notes": ["The remaining notes are on the crystal's structure and ground state.", "The crystal's strongest bonds, judged by their lengths, formed layers before its relaxation, and now form a three-dimensional network.", "The ground state's Fermi level lies about 0.4 eV below a gap of about 1.0 eV, with 1 hole between them for every 12 atoms.", "In our runs, under 1% of the halogen-rich crystals that began from a measured structure were metals without moments. So the real crystal may distort, split its valences or take moments, and have a gap, though HSE06 seldom opened one in such a metal's own structure."]}, "run_times": {"this_property": ["Our DFT code, r²SCAN+rVV10 single point with Bader charges (12 atoms, 280 k-points): 37 s on 16 vCPUs (Intel Xeon)."]}}